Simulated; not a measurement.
{"formula": "Y3Al", "space_group": "Pm-3m", "property": "magnetic ground state among collinear orders", "method": {"name": "r²SCAN", "program": "dft", "known_error": "On metals with no moment on V to Ni or in an f shell in our tests, it told rightly whether a magnet has a net moment or is an antiferromagnet in 4 of 7, gave moments to 7 of 18 that have no magnetic order, and made weak magnets' moments several times too large."}, "notes": ["The moments are spins alone, and a site's is that within a sphere whose radius is about 0.4 of its atom's shortest bond.", "The polarisation is averaged over about 0.1 eV.", "A real form can lie above another if it is made at high pressure or temperature. DFT can also misrank two forms, as r²SCAN puts rutile above anatase, and hcp Co above bcc."], "caution": "Some of these results are doubtful; see the notes after them.", "values": {"magnetic_order": "ferromagnetic", "kind_of_order_is_decided_in_this_method": true, "net_moment_μB_per_formula_unit": 1.43, "magnetisation_T": 0.15, "site_moments_μB": {"Y": 0.33, "Al": -0.06}, "spin_polarisation_at_fermi_level_percent": 35, "list_of_orders": [{"order": "parallel spins", "energy_meV_per_magnetic_atom": 0}, {"order": "no moments", "energy_meV_per_magnetic_atom": 11.0}]}, "structure": {"cell": {"a": 4.794}, "sites": [["Y", "3c", 0, 0.5, 0.5], ["Al", "1a", 0, 0, 0]], "relaxed_in": "r²SCAN", "starting_structure": "a calculated one from the Materials Project"}, "ground_state": {"method": "r²SCAN", "program": "dft", "energy_above_hull_meV_per_atom": 64}, "notes_on_the_results": {"notes": ["By their coarse meshes of k-points, the list's energies can be several meV off.", "Another structure of this formula, one from Alexandria in space group Immm, lies 30 meV per atom below the crystal.", "DFT often gives a metal weak moments that the real one lacks, so this one's may not be real.", "This is the lowest state found from six collinear starts. The list's distances and energies, per Y, are from rougher runs with fewer k-points, on the structure relaxed from parallel spins. With the two compared states relaxed and with the full k-points, the best other state lies 12.6 meV per Y higher."]}}